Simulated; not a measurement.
{"formula": "Ta3N5", "space_group": "Cmcm", "property": "point defect", "of": {"defect": "Si on N's site", "site": ["N", "8f", 0, 0.3079, 0.0741]}, "method": {"name": "r²SCAN supercell at one k-point, searched from several starting structures in PBEsol, relaxed in VASP, given its energies by single points in our DFT code, corrected for its size, and set against HSE06's band edges, with VASP's changes of energy in a larger supercell of 160 atoms", "program": "VASP 6.6.1 for the supercells' structures, with our DFT code for their energies, our DFT code for the band edges and the permittivity, and pydefect 0.10.1 for the correction", "known_error": "Twenty-four acceptors' levels were 0.26 eV from measured ones on average, and mostly too deep; formation energies were 0.5 eV off for Schottky and Frenkel pairs, nearly all in halides, and a like calculation of neutral oxygen vacancies was 0.8 eV off; those tests had no larger supercell, with which 21 acceptors' error fell from 0.22 to 0.16 eV. All those tests but the oxygen vacancies' had VASP's energies for the supercells, and not our DFT code's. The cells weren't relaxed again in our DFT code, which would usually change the energies only slightly."}, "notes": ["The remaining notes are on the crystal's structure and ground state.", "The gap in r²SCAN is typically 20 to 30% too narrow, by our tests."], "caution": "Some of these results are doubtful; see the notes after them.", "structure": {"cell": {"a": 3.873, "b": 10.26, "c": 10.296}, "sites": [["Ta", "4c", 0, 0.1968, 0.25], ["Ta", "8f", 0, 0.1334, 0.56], ["N", "4c", 0, 0.7631, 0.25], ["N", "8f", 0, 0.047, 0.1188], ["N", "8f", 0, 0.3079, 0.0741]], "relaxed_in": "r²SCAN", "starting_structure": "a measured one from the Crystallography Open Database"}, "values": {"host_band_gap_eV": 2.24, "stable_charges": null, "transition_levels": [{"charges": "+3/+2", "above_valence_band_eV": null, "below_conduction_band_eV": null}], "formation_energy_with_fermi_level_at_valence_band_top_eV": {"+3": -0.61, "+2": null}, "formation_energy_with_fermi_level_in_mid_gap_eV": null, "growth_for_these_energies": {"chemical_potentials_from_elements_at_0_K_eV": {"Si": -1.63, "N": -1.02}, "in_equilibrium_with": ["solid Si₃N₄ from the Materials Project", "solid TaN from the Materials Project"]}, "unpaired_electrons": {"+3": 0, "+2": 1}}, "ground_state": {"method": "r²SCAN", "program": "our DFT code", "energy_above_hull_meV_per_atom": 0, "magnetic_order": "none"}, "notes_on_the_results": {"notes": ["Charges from +3 to −1 were calculated, in a supercell of 80 atoms whose images lie 10.3 Å apart. There, at one mean-value k-point, away from Γ, VASP relaxed 75 defect structures with PBEsol, and then, with r²SCAN, the best at each charge that the defect held. A relaxation stops, often at its first step in the second functional, once it is predicted to gain under 4 meV more in the first or 8 meV in the second, and that gain is counted. One that runs out of steps may have up to 50 meV left. The size correction (after Kumagai and Oba) uses a static permittivity of 33 to 56 by axis. Each of three sites of N had its own search through the charges. The numbers here are for the site N3, on which the defect costs least in PBEsol at a charge of −1.", "Aligned by the mean electrostatic potential, HSE06's valence-band top lies 0.43 eV below r²SCAN's, and its conduction-band bottom 0.22 eV above r²SCAN's, whose gap is 1.58 eV with the supercell's settings. These values leave out spin–orbit coupling, which hardly changes the ground state's gap. Unless it is said below, a deep level stays put while those edges move, so its depth changes by that edge's shift.", "The formation energies and levels are from single points in our DFT code with r²SCAN, at the same k-point, on the structures that VASP relaxed: the perfect cell's and the defect's at charges of +3, +2, +1, 0 and −1. The elements' energies are our DFT code's too, as the chemical potentials are. The structures, the spins, the orbitals that decide which states count and the changes in the larger supercell are VASP's. So are r²SCAN's own gap and band edges above. Any other structure's energy is VASP's, plus the two codes' difference at the nearest of those charges.", "With r²SCAN, VASP also relaxed the states that are stable or nearly so in a larger supercell, of 160 atoms whose images lie 12.9 Å apart, and corrected them likewise. That changed their energies by +0.12 eV at +3, +0.02 eV at +2, 0.00 eV at +1, −0.01 eV at 0 and 0.00 eV at −1. The results include those changes, while the structures and any other state's energy are the first cell's. Counting from the valence-band top, the first cell alone gave (+3/+1) unsettled at 2.01 eV; (+1/−1) unsettled at 2.11 eV. Not all of that is settled. A still larger cell might move the formation energy by up to as much again, either way.", "At a charge of −1, it has 2 N at 1.83 Å, where N had 4 Ta at 2.03 to 2.26 Å, and lies 2.3 Å off the site. At a charge of +1, it has 2 N at 1.85 Å, where N had 4 Ta at 2.03 to 2.26 Å, and lies 2.3 Å off the site. At a charge of +3, it has 3 N at 1.71 to 1.80 Å, where N had 4 Ta at 2.03 to 2.26 Å, and lies 2.1 Å off the site.", "By these energies the crystal can't form from N₂ at 1000 K and 1 bar (−1.03 eV for N), so the growth that needs the least of that gas is taken, whether or not it is the best.", "Not every starting structure settled in the search for a distortion that traps an electron at a charge of +1, so a lower state at a charge of 0 may have been missed.", "The levels on the other sites are only for information, and are from r²SCAN's energies in the first supercell, counted from HSE06's valence-band top. On N2 it costs 0.16 eV more in mid-gap, and has (+3/−1) at 2.16 eV. On N1 it costs 0.04 eV more in mid-gap, and has (+3/+2) shallow, about 0.033 eV from the conduction-band bottom by a hydrogen-like model; (+2/+1) shallow, about 0.014 eV from the conduction-band bottom by a hydrogen-like model; (+1/0) shallow, under 0.01 eV from the conduction-band bottom by a hydrogen-like model.", "These further numbers aren't settled. By r²SCAN's own states, at +3, +2, +1, 0 and −1, (+1/0) lies 0.13 eV inside the conduction band. A carrier in a wide orbital is counted from its band edge there, and moves with it from r²SCAN to HSE06. The energy of so spread an electron depends on the cell. At its one k-point, the perfect crystal's lowest empty level lies 0.52 eV above the conduction-band bottom.", "The charge +2 misses being stable by 0.27 eV. But its electron is taken to move with the conduction-band bottom from r²SCAN to HSE06, which adds 0.22 eV, while those at +1 aren't, in much the same structure. So it may be stable, and its energy and levels aren't settled. Whether a charge more negative than +2 is stable isn't known, since that turns on an energy that this method can't give.", "These numbers aren't settled, and are only for information. The charges that came out stable are +3, +1 and −1. With the Fermi level at the valence-band top, the formation energy came out at 1.61 eV at a charge of +2, 3.29 eV at +1 and 7.51 eV at −1. Counted from the valence-band top, the runs put the level (+3/+1) at 1.95 eV and the level (+1/−1) at 2.11 eV. In mid-gap the formation energy came out at 2.74 eV.", "With the Fermi level less than 0.20 eV above the valence-band top its energy is below zero, so it would form until it had pushed the Fermi level back.", "Its structure at a charge of +2 isn't described here, and may differ by bonds that are broken or made. No charge more positive than +3 was calculated, though it may reach one, so a level may be missing, and the formation energy too high. At a charge of −1, +1 and +3 it has moved so far that it is really an interstitial beside a vacancy. Only the nearest neighbours are listed, so longer bonds may be left out. An element's sites are numbered in the order in which the structure lists them."]}, "run_times": {"this_property": ["Our DFT code, r²SCAN single point, 7 runs: from 7 s (16 atoms, 48 k-points) to 73 s (80 atoms, 1 k-point, spin-polarised, charged cell) on 4 vCPUs, summing to 3.6 min.", "Our DFT code, HSE06 single point with band energies (16 atoms, 81 k-points, bands at 10 k-points): 2.4 min on 16 vCPUs (AMD EPYC).", "Our DFT code, r²SCAN single point with band energies (16 atoms, 96 k-points, bands at 4 k-points): 10 s on 4 vCPUs (AMD EPYC).", "Our DFT code, r²SCAN DFPT Γ-point phonons, permittivity and Born charges with their ground state (16 atoms, 80 k-points, further k-points of its own for the field's response): 58 s on 16 vCPUs (Intel Xeon).", "pydefect, finite-size charge corrections, 82 runs: 2 to 4 s each on 4 vCPUs (AMD EPYC), summing to 3.4 min.", "Its runs, timed or not, include those on the perfect crystal, and any on an element, but not those behind its hull of competing phases."]}}